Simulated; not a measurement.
{"material": "amorphous Zn₄₆In₃₄Zr₂₀ oxide", "family": "amorphous oxide semiconductors", "design": {"base": "Zn", "second": "In", "second_percent": 34, "third": "Zr", "third_percent": 20, "fourth": null, "fourth_percent": 0}, "nominal_atomic_percent": {"In": 14.35, "O": 57.81, "Zn": 19.41, "Zr": 8.44}, "method": "One cell of this glass, which learned potentials quenched from the melt and DFT then relaxed. One cell's values scatter about the glass's. Springs kept the hot anions from pairing. So fast a quench leaves more disorder than a real glass has, and the composition may really crystallise or unmix. VASP then calculated the cells in r²SCAN+rVV10 at one k-point, without spin. A cell counts as relaxed if no force is over 0.15 eV/Å. A learned potential proposes how the ions follow a strain or a field, and directions in which it slides are pinned. That can leave one cell's modulus a fifth too high. The moduli are Voigt's averages, an upper bound. Neighbours are counted within 1.32 times the cation's usual distance to its three nearest anions, and their means are over the cations. The mean bond length averages each kind of bond's median. The formation energy is from the elements' crystals and molecules, whose runs had their own cutoff and k-meshes, with no correction. The electrons' responses are plain r²SCAN's. ε∞ is from our DFT code, by perturbation theory on a 3×3×3 mesh, with the cells as VASP had relaxed them. The ions' part of κ is VASP's, with Born charges from a finite field at one k-point. The spectrum is VASP's, of independent electrons on a 3×3×3 mesh, with the empty bands raised by HSE06's shift. Tauc's line is fitted where α is 30,000 to 200,000 per cm, and no gap is given where it ends well below the cells' lowest transitions. The index is at 633 nm, from our DFT code's ε∞, with that spectrum's dispersion.", "check_against_measurements": {"summary": "Against measurements on dense films and bulk glasses of oxides and oxynitrides, this method's mean error, and its root-mean-square error in a change, were: density 1% low and 5% (45 cases); Young's modulus 18% low and 21% (29 cases); index 1% high and 3% (34 cases); dielectric constant κ 3% low and 37% (76 cases); Tauc gap 13% low and 23% (31 cases, and 1 with no value). Over amorphous materials of all sorts, they were 1% high and 2% for 50 bond lengths, and 1% high and 13% for 53 coordination numbers. No formation energy or thermal conductivity was compared. Those cases had ε∞ from VASP's finite field at one k-point, so the index and κ with our DFT code's ε∞ haven't been compared with measurements.", "properties": {"density": {"bar": "met", "least_change_taken_as_resolved": "12%"}, "Young's modulus": {"bar": "missed, with an error in a change of 21% (23% among films), against a bar of 11% and 64% for predicting no change", "least_change_taken_as_resolved": "26%"}, "refractive index": {"bar": "missed, with an error in a change of 4.1% among films, against a bar of 3.5% and 19% for predicting no change", "least_change_taken_as_resolved": "7%"}, "dielectric constant κ": {"bar": "missed, with an error in a change of 37% (45% among films), against a bar of 15% and 90% for predicting no change", "least_change_taken_as_resolved": "57%"}, "mean bond length": {"bar": "missed, with an error in a change of 2.7% among films, against a bar of 2% and 22% for predicting no change", "least_change_taken_as_resolved": "4%"}, "mean coordination number": {"bar": "missed, with an error in a change of 13% (15% among films), against a bar of 10% and 69% for predicting no change", "least_change_taken_as_resolved": "17%"}}}, "atoms_in_the_cell": {"In": 14, "O": 58, "Zn": 19, "Zr": 9}, "density_g_per_cm3": 5.993, "youngs_modulus_gpa": 108.619, "mean_coordination": 4.976, "mean_bond_length_angstrom": 2.071, "formation_energy_ev_per_atom": -2.181, "static_dielectric_constant": 15.649, "refractive_index": 2.118, "bulk_modulus_gpa": 101.353, "shear_modulus_gpa": 41.1, "electronic_dielectric_constant": 4.308, "hse06_gap_between_levels_at_gamma_ev": 3.207, "failures": [], "structure_from_the_learned_potential": {"cubic_cell_side_angstrom": 10.872, "positions_angstrom": {"In": [[8.805, 4.728, 8.839], [1.793, 2.708, 6.09], [4.206, 3.114, 9.638], [2.978, 8.607, 9.882], [8.662, 9.88, 2.668], [3.504, 1.376, 3.694], [3.739, 0.458, 7.473], [2.735, 5.51, 3.625], [5.553, 6.201, 9.921], [5.264, 8.478, 7.558], [2.113, 8.629, 5.814], [8.423, 7.136, 5.806], [5.79, 7.876, 1.929], [5.724, 4.226, 3.39]], "O": [[5.042, 10.246, 6.261], [7.911, 1.353, 10.735], [10.48, 0.614, 6.703], [6.841, 6.431, 0.825], [8.9, 5.329, 6.787], [2.037, 9.839, 7.464], [1.715, 5.267, 1.829], [2.011, 4.805, 5.432], [5.424, 1.605, 10.549], [4.759, 5.059, 6.172], [0.276, 4.959, 9.647], [4.746, 6.093, 3.237], [4.747, 8.786, 3.525], [1.745, 10.398, 10.19], [2.087, 7.512, 3.995], [7.46, 8.281, 3.293], [8.281, 2.736, 7.955], [10.773, 1.772, 9.705], [1.292, 1.874, 4.144], [9.314, 8.62, 6.845], [7.226, 10.54, 8.563], [6.629, 3.146, 1.906], [6.35, 9.911, 1.079], [9.174, 6.87, 9.288], [6.737, 4.531, 9.406], [8.361, 1.057, 2.325], [3.936, 6.975, 8.782], [9.215, 2.812, 4.833], [1.207, 6.813, 7.082], [7.88, 10.701, 4.779], [10.036, 6.524, 4.516], [0.233, 3.644, 7.073], [1.058, 8.714, 1.953], [6.482, 3.015, 4.978], [2.384, 10.183, 4.338], [9.051, 3.939, 0.002], [4.424, 9.868, 8.984], [1.105, 7.746, 10.221], [3.728, 3.454, 3.057], [3.87, 7.562, 6.211], [10.31, 9.635, 3.974], [6.575, 7.966, 9.162], [10.66, 3.243, 1.811], [3.672, 1.887, 5.717], [5.17, 2.096, 7.985], [9.106, 8.98, 0.859], [6.52, 8.008, 5.883], [3.919, 8.244, 0.902], [2.975, 4.197, 8.304], [4.569, 4.674, 0.129], [9.685, 6.347, 1.616], [5.603, 0.677, 3.372], [2.084, 1.649, 8.003], [7.272, 5.612, 4.306], [0.098, 0.407, 1.383], [10.103, 9.829, 9.295], [2.413, 2.763, 10.781], [3.032, 0.227, 1.983]], "Zn": [[3.118, 4.029, 1.231], [5.341, 6.644, 5.043], [8.505, 8.854, 8.585], [8.521, 7.243, 0.191], [9.681, 2.349, 6.723], [9.509, 10.15, 5.743], [7.093, 4.255, 0.449], [0.073, 5.441, 6.068], [0.745, 0.091, 3.4], [8.485, 6.425, 3.077], [5.091, 3.16, 6.332], [6.124, 9.733, 10.063], [0.175, 7.787, 3.464], [0.216, 6.84, 8.774], [1.193, 3.311, 9.035], [7.963, 4.194, 5.523], [2.003, 1.019, 0.541], [7.681, 1.683, 4.153], [10.609, 2.821, 3.614]], "Zr": [[6.064, 9.818, 4.651], [3.102, 5.777, 7.146], [10.861, 5.002, 0.785], [0.571, 0.179, 8.415], [6.393, 1.088, 1.391], [0.116, 9.323, 0.233], [6.989, 1.56, 8.93], [2.941, 9.105, 2.569], [9.716, 1.895, 0.54]]}}, "structure_relaxed_by_dft": {"cubic_cell_side_angstrom": 10.841, "positions_angstrom": {"In": [[8.781, 4.709, 8.808], [1.779, 2.692, 6.076], [4.192, 3.105, 9.616], [2.965, 8.573, 9.857], [8.644, 9.857, 2.67], [3.493, 1.365, 3.693], [3.73, 0.454, 7.466], [2.732, 5.501, 3.624], [5.524, 6.179, 9.91], [5.25, 8.459, 7.545], [2.085, 8.602, 5.798], [8.4, 7.121, 5.751], [5.781, 7.843, 1.942], [5.7, 4.216, 3.399]], "O": [[5.033, 10.225, 6.252], [7.872, 1.353, 10.694], [10.484, 0.617, 6.657], [6.836, 6.4, 0.841], [8.857, 5.335, 6.774], [2.041, 9.802, 7.459], [1.723, 5.28, 1.82], [1.996, 4.777, 5.415], [5.392, 1.593, 10.516], [4.742, 5.05, 6.125], [0.265, 4.953, 9.599], [4.737, 6.087, 3.206], [4.736, 8.759, 3.535], [1.735, 10.366, 10.16], [2.081, 7.491, 3.98], [7.448, 8.254, 3.311], [8.246, 2.727, 7.918], [10.728, 1.755, 9.681], [1.29, 1.876, 4.131], [9.312, 8.574, 6.816], [7.205, 10.483, 8.531], [6.601, 3.134, 1.914], [6.337, 9.879, 1.096], [9.138, 6.852, 9.255], [6.712, 4.522, 9.368], [8.343, 1.062, 2.313], [3.918, 6.946, 8.761], [9.191, 2.827, 4.812], [1.201, 6.808, 7.038], [7.88, 10.681, 4.764], [10.008, 6.469, 4.486], [0.221, 3.635, 7.06], [1.07, 8.683, 1.926], [6.463, 2.999, 4.977], [2.378, 10.16, 4.326], [9.024, 3.935, 0.009], [4.414, 9.842, 8.978], [1.09, 7.708, 10.197], [3.713, 3.444, 3.067], [3.855, 7.55, 6.196], [10.297, 9.574, 3.958], [6.551, 7.927, 9.155], [10.657, 3.248, 1.792], [3.656, 1.875, 5.71], [5.154, 2.084, 7.964], [9.061, 8.972, 0.85], [6.508, 7.991, 5.881], [3.917, 8.207, 0.898], [2.981, 4.186, 8.277], [4.567, 4.653, 0.148], [9.688, 6.365, 1.616], [5.593, 0.678, 3.372], [2.076, 1.653, 7.996], [7.242, 5.591, 4.287], [0.1, 0.407, 1.384], [10.068, 9.787, 9.253], [2.395, 2.763, 10.752], [3.045, 0.222, 1.973]], "Zn": [[3.108, 4.012, 1.241], [5.322, 6.655, 5.016], [8.478, 8.794, 8.552], [8.496, 7.232, 0.186], [9.647, 2.333, 6.69], [9.504, 10.11, 5.726], [7.073, 4.254, 0.46], [0.057, 5.408, 6.036], [0.732, 0.101, 3.411], [8.446, 6.384, 3.038], [5.065, 3.152, 6.32], [6.115, 9.692, 10.053], [0.172, 7.721, 3.409], [0.209, 6.831, 8.724], [1.181, 3.303, 9.008], [7.927, 4.183, 5.535], [1.986, 1.021, 0.552], [7.666, 1.696, 4.128], [10.595, 2.863, 3.602]], "Zr": [[6.056, 9.806, 4.646], [3.084, 5.765, 7.114], [0.011, 5.011, 0.768], [0.572, 0.176, 8.394], [6.365, 1.093, 1.387], [0.107, 9.293, 0.229], [6.963, 1.538, 8.885], [2.94, 9.077, 2.561], [9.678, 1.897, 0.547]]}}, "run_times": ["r²SCAN response to a field in our DFT code, 4 runs (97 to 100 atoms): 26 to 28 s each on one H100."]}